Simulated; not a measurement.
{"formula": "Cu2HgO4", "space_group": "I4_1/a", "property": "point defect", "of": {"defect": "Cu on Hg's site"}, "method": {"name": "HSE06 supercell at one k-point, with the atoms held where r²SCAN left them after a search in PBEsol, and corrected for its size", "program": "VASP 6.6.1, with our DFT code for the band gap and the permittivities, and pydefect 0.10.1 for the correction"}, "notes": ["Charges from +3 to −1 were calculated, in a supercell of 84 atoms whose images lie 10.2 Å apart. There, at one mean-value k-point, away from Γ, VASP relaxed 18 defect structures with PBEsol, and then, with r²SCAN, the best at each charge that the defect held. A relaxation stops, often at its first step in the second functional, once it is predicted to gain under 4 meV more in the first or 8 meV in the second, and that gain is counted. One that runs out of steps may have up to 50 meV left. The size correction (after Kumagai and Oba) uses a static permittivity of 14.0 to 18.8 by axis, from our DFT code's perturbation theory with r²SCAN. That functional gives this crystal a direct gap of only 0.51 eV, so the permittivity is a rough one, from a coarse k-mesh that avoids the points of high symmetry.", "Where Cu has a partly filled d or f shell, its levels are less sure, since its structures and spins come from semilocal functionals, and a hybrid too can misplace such a shell.", "Each charge's spin was chosen at a k-point that splits degenerate levels, and in PBEsol unless another came close there, so a higher one may be the true one. Only the nearest neighbours are listed, so longer bonds may be left out."], "caution": "Some of these results are doubtful; see the notes after them.", "structure": {"origin_choice": 2, "cell": {"a": 5.762, "c": 9.348}, "sites": [["Cu", "8c", 0, 0, 0], ["Hg", "4b", 0, 0.25, 0.625], ["O", "16f", 0.1367, 0.0211, 0.824]], "relaxed_in": "r²SCAN", "starting_structure": "a calculated one, made by putting other elements into a structure from the Materials Project or the Crystallography Open Database and relaxing it with the learned potential PET-OMat"}, "values": {"host_band_gap_eV": 1.61, "stable_charges": null, "transition_levels": null}, "ground_state": {"method": "r²SCAN", "program": "our DFT code", "energy_above_hull_meV_per_atom": 0, "magnetic_order": "none"}, "notes_on_the_results": {"notes": ["VASP then ran HSE06 on three of the defect's structures and on the perfect cell, with the atoms held. Those are the states that were stable in r²SCAN or might become so, with any other spin that lay lowest in PBEsol but that neither of the two could hold, and the hybrid hasn't tested any other charge. The valence-band top is the perfect cell's highest level, moved by r²SCAN's step from its k-point to the true top, and the gap of 1.6 eV is HSE06's by our DFT code. These values leave out spin–orbit coupling, which narrows the ground state's gap by 0.02 eV.", "The study in r²SCAN has these doubts. A separate search, for the crystal's doping limits, found this defect lower, with a formation energy at the valence-band top of 0.69 eV at a charge of +1. So which charges are stable isn't settled, nor is any level or energy that this undercuts. The hybrid ran only on its structures, so a level beside a charge of +1 isn't settled here either.", "A charge of +1 isn't counted, since its last carriers are probably the band's own, which only so small a cell holds near the defect.", "As the Fermi level rises through the gap, the defect's charge seems to go from +1 to 0. (+1/0) isn't settled, and came out 0.02 eV above the valence-band top and 1.59 eV below the conduction-band bottom. No negative state was found to be stable in the gap (though the crossing (0/−1) lies only 0.45 eV inside the conduction band).", "Counting from the valence-band top, the study from r²SCAN's energies, in the same gap, has (0/−1) at 1.44 eV. Not all of that study's levels are settled.", "At a charge of +1, with two unpaired electrons and 38% of the atoms' spin on one Cu, it has 6 O at 2.06 to 2.47 Å, where Hg had 8 O at 2.41 to 2.52 Å (of which 2 O are now 2.65 Å away), and lies 0.3 Å off the site. At a charge of 0, with one unpaired electron and 71% of the atoms' spin on one Cu, it has 8 O at 2.10 to 2.61 Å, where Hg had 8 O at 2.41 to 2.52 Å, and lies 0.3 Å off the site.", "The remaining notes are on the crystal's structure and ground state.", "Learned potentials relaxed some other structures of this formula and put them higher, and DFT didn't calculate them, so one may still be lower.", "In r²SCAN, a gap as narrow as this crystal's is often half the real one, or less."], "on_the_method": {"known_error": "This sort of defect wasn't checked systematically, but donors' levels deeper than 0.1 eV were 0.3 eV from measured ones on average, and anion vacancies' 0.5 eV."}}, "run_times": {"this_property": ["Our DFT code, r²SCAN single point (14 atoms, 4×4×4 k-mesh): 6 s on 4 vCPUs (Intel Xeon).", "Our DFT code, HSE06 single point with band energies (14 atoms, 5×5×5 k-mesh, bands at 1 k-point): 1.8 min on 16 vCPUs (Intel Xeon).", "Our DFT code, r²SCAN single point with band energies (14 atoms, 5×5×5 k-mesh, bands at 4 k-points): 6 s on 4 vCPUs (Intel Xeon).", "Our DFT code, r²SCAN DFPT permittivity and Born charges with their ground state (14 atoms, 4×4×4 k-mesh): 4.7 min on 16 vCPUs (Intel Xeon).", "Our DFT code, r²SCAN DFPT Γ-point phonons with their ground state (14 atoms, 4×4×4 k-mesh): 16 min on 16 vCPUs (Intel Xeon).", "pydefect, finite-size charge corrections, 22 runs: 1 to 4 s each on 4 vCPUs, summing to 51 s.", "Its runs, timed or not, include those on the perfect crystal, and the semilocal search for the defect's structures."]}}